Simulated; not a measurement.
{"formula": "PtS4F", "space_group": "P-1", "property": "Seebeck coefficient against doping and temperature", "of": {"carriers": "holes"}, "method": {"name": "Boltzmann equation at a constant relaxation time, on HSE06's bands with spin–orbit coupling, as our own script fitted them to its levels and r²SCAN's", "program": "The DFT code and BoltzTraP2 26.3.1", "known_error": "In our only tests with gaps over 1 eV in r²SCAN, on three oxides and TiCoSb, whose gaps reach 2.2 eV, it fell short of all 14 measured coefficients, typically by a third. Our checks add no k-points between the lines that a note describes, so a value can occasionally be off by several times what they show, above all where many bands cross near an edge, as in a supercell."}, "notes": ["Each mass is that of one parabolic band with as many holes and the same conductivity or Seebeck coefficient.", "The values without an axis are for grains of all orientations side by side. In so low a symmetry the axes are the conductivity's principal ones, which are found anew at each doping and temperature.", "While one sign of carrier conducts, the coefficient depends on how the relaxation time changes with energy, and not on its length. The second set of values has scattering in proportion to the density of states, which in doped crystals missed measurements by more, nearly always falling short, and sometimes had the wrong sign.", "Doping only moves the Fermi level in the static crystal's bands, which is crude at 10²¹ per cm³. Phonon drag and polarons are left out, and whether the crystal can be so doped or so heated isn't calculated.", "The remaining notes are on the crystal's structure and ground state.", "In our tests on compounds of Rh, Ir, Pd, Pt or Au with oxygen or a halogen, the gap in r²SCAN+rVV10 was typically 30 to 50% narrower than HSE06's, which may itself be too wide."], "structure": {"cell": {"a": 5.409, "b": 5.529, "c": 9.307, "alpha": 106.23, "beta": 103.36, "gamma": 90.81}, "sites": [["Pt", "1a", 0, 0, 0], ["Pt", "1e", 0.5, 0.5, 0], ["S", "2i", 0.0752, 0.3518, 0.9261], ["S", "2i", 0.1735, 0.143, 0.5576], ["S", "2i", 0.3179, 0.1924, 0.3957], ["S", "2i", 0.3632, 0.851, 0.9258], ["F", "2i", 0.1702, 0.4228, 0.339]], "relaxed_in": "r²SCAN+rVV10", "starting_structure": "a calculated one from the Alexandria database"}, "values": {"net_doping_per_cm3": [1e+18, 1e+19, 1e+20, 1e+21], "seebeck_coefficient_microvolt_per_K": {"300 K": [542, 347, 178, 79], "600 K": [678, 480, 290, 128], "900 K": [741, 543, 347, 165]}, "seebeck_coefficient_with_scattering_by_density_of_states_microvolt_per_K": {"300 K": [465, 269, 90, 3], "600 K": [575, 378, 187, 50], "900 K": [650, 452, 258, 97]}, "seebeck_coefficient_by_axis_microvolt_per_K": {"best conducting": {"300 K": [544, 349, 181, 80], "600 K": [680, 482, 292, 127], "900 K": [739, 540, 344, 159]}, "second": {"300 K": [537, 343, 187, 79], "600 K": [690, 493, 301, 132], "900 K": [752, 554, 358, 174]}, "third": {"300 K": [543, 345, 148, 74], "600 K": [645, 447, 258, 126], "900 K": [728, 530, 337, 173]}}, "conductivity_over_relaxation_time_1e18_per_ohm_m_s": {"300 K": [0.023, 0.22, 2.0, 14], "600 K": [0.016, 0.16, 1.5, 11], "900 K": [0.012, 0.12, 1.1, 9.6]}, "conductivity_over_relaxation_time_by_axis_1e18_per_ohm_m_s": {"best conducting": {"300 K": [0.04, 0.39, 3.6, 26], "600 K": [0.028, 0.28, 2.7, 21], "900 K": [0.021, 0.21, 2.1, 17]}, "second": {"300 K": [0.017, 0.17, 1.5, 12], "600 K": [0.012, 0.12, 1.2, 9.7], "900 K": [0.0098, 0.098, 0.96, 8.3]}, "third": {"300 K": [0.011, 0.11, 0.93, 3.4], "600 K": [0.0063, 0.063, 0.57, 3.4], "900 K": [0.0042, 0.042, 0.4, 3.1]}}, "fermi_level_below_the_valence_band_top_eV": {"300 K": [-0.1, -0.04, 0.04, 0.15], "600 K": [-0.27, -0.15, -0.03, 0.13], "900 K": [-0.48, -0.3, -0.12, 0.09]}, "conductivity_mass_in_electron_masses": {"300 K": [1.3, 1.3, 1.4, 2.0], "600 K": [1.8, 1.8, 1.9, 2.5], "900 K": [2.4, 2.4, 2.5, 2.9]}, "seebeck_mass_in_electron_masses": {"300 K": [1.5, 1.5, 1.7, 2.8], "600 K": [2.1, 2.1, 2.2, 2.5], "900 K": [2.3, 2.3, 2.3, 2.3]}, "highest_power_factor_over_relaxation_time_1e10_W_per_m_K2_s": {"300 K": 9.5, "600 K": 20, "900 K": 26}, "doping_at_that_power_factor_per_cm3": {"300 K": 6e+20, "600 K": 6e+20, "900 K": 9e+20}, "seebeck_coefficient_at_that_power_factor_microvolt_per_K": {"300 K": 98, "600 K": 158, "900 K": 176}, "with_a_coefficient_of_at_least_100_microvolt_per_K": {"highest_power_factor_over_relaxation_time_1e10_W_per_m_K2_s": {"300 K": 9.4}, "doping_at_that_power_factor_per_cm3": {"300 K": 6e+20}, "seebeck_coefficient_at_that_power_factor_microvolt_per_K": {"300 K": 101}}, "gap_of_these_bands_eV": 2.61}, "ground_state": {"method": "r²SCAN+rVV10", "program": "dft", "energy_above_hull_meV_per_atom": 142, "magnetic_order": "none"}, "notes_on_the_results": {"notes": ["The bands are r²SCAN's, corrected by a fit to HSE06's own levels at 56 k-points. Near the edges the fit misses a point that is left out of it by about 10 meV, on average.", "The bands have a gap of 2.61 eV, against a gap of 1.86 eV in r²SCAN with spin–orbit coupling.", "Within 0.3 eV of their top, the valence bands have maxima at the zone-boundary point k = (0.5, 0, 0) (one valley), at Γ (one valley, 0.13 eV lower), at the zone-boundary point k = (0, 0.5, −0.5) (one valley, 0.14 eV lower) and at the zone-boundary point k = (0.5, 0, −0.5) (one valley, 0.27 eV lower). Here k is in the reciprocal axes of the conventional cell. Valleys with a barrier of under 15 meV between them count as one. Where two bands cross, the interpolation can make the crossing look like a valley.", "The sums count the calculated bands' states within 1.2 eV of the band edges, with BoltzTraP2's limit on the Fermi function's argument (fd._FD_XMAX) set to 60. For the second set, our script finds the mean squared velocity at each energy in bins of 0.005 meV, on up to eight randomly shifted k-meshes.", "BoltzTraP2 interpolated the bands from 2,123 k-points that symmetry leaves distinct, and misses further points near the edges by about 1 meV. The crystal's lattice planes lie up to 8.7 Å apart, so each k-point near a band edge was put on a line of 16 across the zone, at right angles to those planes. As a check, the sums were repeated with lines of half as many, and with a Fourier series that is smoother from one line to the next, each time with other random shifts. That changes the given tables of Seebeck coefficients and conductivities by 1% or less, with a coefficient's size taken as at least 86 μV/K and at most 500.", "The highest power factor is sought among the dopings of 10¹⁷ to 10²¹ per cm³ that give the coefficient the carriers' own sign, and leave the Fermi level within 0.5 eV of the gap. At 300 K its coefficient is under 100 μV/K in size, so the carriers' own conduction of heat would leave a poor thermoelectric."]}, "run_times": {"this_property": ["r²SCAN single point (12 atoms, 48 k-points): 10 s on 4 vCPUs (AMD EPYC).", "r²SCAN single point (12 atoms, 168 k-points): 10 s on 16 vCPUs (AMD EPYC).", "r²SCAN single point with band energies, 2 runs (12 atoms, 48 k-points): 7 s (bands at 59 k-points) and 9 s (bands at 154 k-points) on 16 vCPUs (AMD EPYC).", "r²SCAN single point with band energies (12 atoms, 48 k-points, bands at 30 k-points): 16 s on 4 vCPUs (AMD EPYC).", "r²SCAN+SOC single point with band energies, 6 runs (12 atoms, 48 k-points): from 18 s (bands at 35 k-points) to 48 s (bands at 86 k-points) on 16 vCPUs (Intel Xeon), summing to 3.2 min.", "Gaussian-process model of a hybrid's correction to the bands, 4 runs: 1 to 3 s each on 4 vCPUs (AMD EPYC), summing to 8 s.", "HSE06+SOC single point with band energies, 3 runs (12 atoms, 18 k-points, light settings): from 74 s (bands at 14 k-points) to 1.9 min (bands at 18 k-points) on 16 vCPUs (Intel Xeon), summing to 5.0 min.", "r²SCAN+SOC single point with band energies, 13 runs (12 atoms, 48 k-points): from 32 s (bands at 136 k-points) to 2.3 min (bands at 137 k-points) on 16 vCPUs (Intel Xeon), summing to 17 min.", "BoltzTraP2, band interpolation and Boltzmann transport, 3 runs (12 atoms, 9 bands): from 12 s (1,063 irreducible k-points) to 28 s (2,123 irreducible k-points) on 4 vCPUs (Intel Xeon), summing to 65 s.", "BoltzTraP2, band interpolation and search for valleys (12 atoms, 9 bands, 353 irreducible k-points): 2 s on 4 vCPUs (Intel Xeon).", "Together these used 7.1 vCPU-hours."]}}